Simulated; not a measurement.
{"formula": "Fe5Zn4", "space_group": "I4/mmm", "property": "magnetic moments under pressure", "method": {"name": "r²SCAN, from cells of slightly less and more volume with the shape and atoms relaxed, at 0 K", "program": "dft", "known_error": "In our tests of r²SCAN on three strongly magnetic metals, the net moment's fall with pressure was within 12% of the measured one in two of them, but three times too small in YFe₂, and in 29 crystals whose d ln m/d ln V was 1 or more, another meta-GGA found no magnetic order in half, and typically differed by a factor of two in the rest."}, "notes": ["The remaining notes are on the crystal's structure and ground state.", "r²SCAN puts the magnetic metals Cr, Fe and Co too low in energy beside many of their compounds, so one that has been made can seem unstable, most of all where that element is among its competing phases.", "r²SCAN can give a metal moments that are too large, or that the real one lacks, and can choose the wrong order."], "caution": "Some of these results are doubtful; see the notes after them.", "values": {"log_moment_slope_with_log_volume": 0.7, "hydrostatic_bulk_modulus_GPa": 132}, "structure": {"cell": {"a": 7.882, "c": 3.624}, "sites": [["Fe", "2a", 0, 0, 0], ["Fe", "8h", 0.3343, 0.3343, 0], ["Zn", "8i", 0.328, 0, 0]], "relaxed_in": "r²SCAN", "starting_structure": "a calculated one from the Alexandria database"}, "ground_state": {"method": "r²SCAN", "program": "dft", "energy_above_hull_meV_per_atom": 34, "magnetic_order": "ferromagnetic"}, "notes_on_the_results": {"notes": ["With 2% less and more volume (steps of 0.02 in ln V), and the shape and atoms relaxed, in the same magnetic order, the pressure changes by +2.79 and −2.48 GPa, which is a bulk modulus of 132 GPa. Each 1% of volume changes a by 0.46% and c by 0.08%.", "The integral of the spin density's size, which is 1.66 μB per atom, changes by −1.41% when squeezed and by +1.40% when stretched, so d ln m/d ln V is 0.70. The net moment changes by −0.169 and +0.171 μB per formula unit.", "In this method a strain lowers the structure's energy, so it is mechanically unstable, and these results are for it with its symmetry kept."]}, "run_times": {"this_property": ["r²SCAN relaxation in a fixed cell, 7 runs (9 atoms, 1,029 k-points, spin-polarised): from 14 s (1 step) to 25 s (3 steps) on 16 vCPUs (AMD EPYC), summing to 2.4 min."]}}